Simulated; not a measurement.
{"formula": "AgAsSe2", "space_group": "R-3m", "property": "relaxed structure and ground state", "method": {"name": "PBE+D3", "program": "dft", "in_general": "The crystal is relaxed with density functional theory in a plane-wave PAW code, using PBE+D3, with spin. That is PBE, a GGA functional, with the D3(BJ) correction for dispersion forces. DFT starts from a learned potential's guess (PET-MAD or PET-OMat) where that lies near the starting structure, and from the starting structure too where the guess goes far. A few collinear magnetic orders are tried wherever a moment survives, and the relaxation keeps the starting symmetry unless such an order lowers it. All this is at 0 K, for perfectly ordered crystals, without zero-point energy, spin–orbit coupling or a Hubbard U."}, "structure": {"cell": {"a": 3.87, "c": 19.253}, "sites": [["Ag", "3a", 0, 0, 0], ["As", "3b", 0, 0, 0.5], ["Se", "6c", 0, 0, 0.2466]], "relaxed_in": "PBE+D3", "starting_structure": "a measured one from the Crystallography Open Database", "before_relaxation": {"space_group": "R-3m", "cell": {"a": 3.915, "c": 20.376}, "sites": [["Ag", "3a", 0, 0, 0], ["As", "3b", 0, 0, 0.5], ["Se", "6c", 0, 0, 0.24]]}}, "values": {"volume_Å3_per_atom": 20.81, "density_g_per_cm3": 6.8, "formation_energy_eV_per_atom": -0.092, "band_gap_eV": 0.0, "magnetic_order": "none"}, "measured": ["Measured at an unlisted temperature: a = 3.915 Å and c = 20.376 Å (Izvestiya Vysshikh Uchebnykh Zavedenii, Khimiya i Khimicheskaya Tekhnologiya 28, 7, 1985; COD 1509200). The relaxed volume is 7.7% smaller. In the measured cell, the relaxed fractional coordinates put every atom within 0.14 Å of its measured place."], "notes_on_the_results": {"notes": ["Relaxed AgAsSe₂: space group R-3m, 4 atoms in the primitive cell, 20.81 Å³ per atom, 6.80 g/cm³", "Neighbours: Ag has 6 Se at 2.79 Å [AgSe₆ octahedron]. As has 6 Se at 2.71 Å [AsSe₆ octahedron]. Se has 3 As at 2.71 Å and 3 Ag at 2.79 Å. The shortest Ag–Ag distance is 3.87 Å.", "Formation energy: −0.092 eV per atom, from fcc Ag (space group Fm-3m), grey As (space group R-3m) and trigonal Se (space group P3_121).", "Magnetism: no moments. No lower state came from starting with parallel spins.", "Band gap (PBE+D3): none, as the valence and conduction bands overlap, by at least 0.14 eV. The density of states at the Fermi level, averaged over about 0.1 eV, is 0.12 per eV per atom."]}, "run_times": {"this_calculation": ["PBE+D3 single point, 4 runs (4 atoms): from 2 s (400 k-points, light settings) to 7 s (400 k-points, spin-polarised, light settings) on 4 vCPUs, summing to 18 s.", "PBE+D3 relaxation (4 atoms, 500 k-points, 6 steps): 19 s on 4 vCPUs (Intel Xeon).", "PBE+D3 relaxation (4 atoms, 2,916 k-points, 5 steps): 19 s on 16 vCPUs (Intel Xeon).", "PBE+D3 single point with band energies, 4 runs (4 atoms, 500 k-points): from 4 s (bands at 52 k-points) to 29 s (bands at 838 k-points) on 4 vCPUs, summing to 44 s.", "s-dftd3, D3 dispersion energies at several volumes (4 atoms): 1 s on 4 vCPUs (AMD EPYC).", "Together these used 11 vCPU-minutes."]}}